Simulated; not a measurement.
{"formula": "Ca2TaVO6", "space_group": "P2_1/c", "property": "effective masses", "method": {"name": "r²SCAN+U without spin–orbit coupling or phonons, as the bare bands' conductivity masses, averaged over each edge's carriers at 300 K", "program": "The DFT code and BoltzTraP2 26.3.1"}, "notes": ["A carrier's mass is the harmonic mean over directions.", "The distance to the next band is the least at one k-point, among the states within 0.1 eV of the edge.", "The masses are averaged over magnetic domains.", "The moments are held in their order, which a real crystal may have lost at 300 K. Another order, even of nearly the same energy, can halve or double a heavy mass.", "These masses can depend strongly on the U, and with the same U two codes differed by a quarter in one of our tests. Real carriers in such a crystal may hop as small polarons, which are left out.", "The remaining notes are on the crystal's structure and ground state.", "In our tests on oxides, the gap in r²SCAN with a U missed measured ones by 0.5 eV on average, and was about as often too wide as too narrow.", "r²SCAN+U can choose the wrong magnetic order, or give one to a crystal that really has none."], "caution": "Some of these results are doubtful; see the notes after them.", "values": {"electron_mass_mₑ": 1.6, "electron_masses_by_direction_mₑ": {"at 2° from the normal to the ab plane": 1.2, "along b": 1.9, "at 2° from a": 2.0}, "electron_density_of_states_mass_mₑ": 2.5, "effective_density_of_conduction_states_at_300_K_per_cm3": 1e+20, "distance_to_the_next_conduction_band_of_its_spin_eV": 0.07, "hole_mass_mₑ": 9.9, "hole_masses_by_direction_mₑ": {"along b": 8.5, "at 8° from [10−1]": 9.0, "at 27° from [101]": 13}, "hole_density_of_states_mass_mₑ": 13, "effective_density_of_valence_states_at_300_K_per_cm3": 1.1e+21, "distance_to_the_next_valence_band_of_its_spin_eV": 0.0}, "structure": {"cell": {"a": 5.443, "b": 5.566, "c": 9.422, "beta": 125.26}, "sites": [["Ca", "4e", 0.2629, 0.0476, 0.7509], ["Ta", "2a", 0, 0, 0], ["V", "2d", 0.5, 0, 0.5], ["O", "4e", 0.1625, 0.0257, 0.25], ["O", "4e", 0.2476, 0.7129, 0.0484], ["O", "4e", 0.3382, 0.2066, 0.0443]], "relaxed_in": "r²SCAN+U (U = 1 eV on V)", "starting_structure": "a calculated one from the Alexandria database"}, "ground_state": {"method": "r²SCAN+U", "program": "dft", "energy_above_hull_meV_per_atom": 0, "magnetic_order": "antiferromagnetic"}, "notes_on_the_results": {"notes": ["The gap of these bands, 1.27 eV, is well under HSE06's, 2.59, but HSE06 can overstate the gaps of such compounds, so either may be the nearer.", "The magnetic cell is twice as large as the crystal's primitive cell. That folds the bands, so the next band can be the same one, brought from another wavevector."], "on_the_method": {"known_error": "We have no test on magnets or on bands as narrow as its holes', whose masses depend strongly on the functional and the U, and whose real carriers often hop as small polarons."}}, "run_times": {"this_property": ["r²SCAN+U single point with band energies, 5 runs (40 atoms, 96 k-points, spin-polarised): from 96 s (bands at 68 k-points) to 3.8 min (bands at 320 k-points) on 16 vCPUs (AMD EPYC), summing to 15 min.", "BoltzTraP2, band interpolation and Boltzmann transport (40 atoms, 12 bands, 601 irreducible k-points): 11 s on 4 vCPUs (AMD EPYC).", "Together these used 3.9 vCPU-hours."]}}